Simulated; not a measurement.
{"formula": "CsK2Mo3F12", "space_group": "R-3m", "property": "relaxed structure and formation energy", "method": {"name": "r²SCAN+U (U = 2.7 eV on Mo)", "program": "dft", "known_error": "On oxides and halides with a U in our tests, it missed measured formation enthalpies by 0.03 eV per atom and volumes by 1% on average. Its competing phases and elements may have used any of our builds. Put on one zero, their energies agreed within 0.13 meV per atom in nine of ten, but about one magnetic run in fifty ended in another state."}, "notes": ["The hull is built from a list of measured and predicted phases of these elements, in the same method. Most of those were relaxed by a learned potential and then loosely by DFT, which in a few left the potential's cell as it was.", "The energies of the metals with a U, and of O₂, F₂ and Cl₂, each have a shift that is fitted to measured formation enthalpies.", "In our tests on fluorides of Cr and Co, the method favoured the metal's higher valence by about 0.2 eV per metal atom, which bears on the energy above the hull.", "A label such as F1 counts that element's sites, in the structure's order.", "The formation energy is relative to bcc Cs, bcc K, Mo's fitted energy and F₂'s fitted energy.", "Our list of phases has no other structure of this formula, so none was compared.", "The gap in r²SCAN+U may be too narrow, but a U on Mo or W can also open a gap in a crystal that is really a metal.", "r²SCAN+U can choose the wrong magnetic order, or give one to a crystal that really has none."], "caution": "Some of these results are doubtful; see the notes after them.", "values": {"formation_energy_eV_per_atom": -2.881, "energy_above_hull_meV_per_atom": 43, "band_gap_eV": 3.67, "gap_is_direct": false, "least_direct_gap_eV": 3.69, "density_g_per_cm3": 3.57, "volume_Å3_per_atom": 18.8, "magnetic_order": "ferrimagnetic", "kind_of_order_is_decided_in_this_method": false, "net_moment_μB_per_formula_unit": 3.0, "dimensions_of_bonding": 3, "is_polar": false, "nearest_neighbours_Å": {"Mo–F": 2.02, "K–F": 2.54, "Cs–F": 2.96}, "neighbours": {"Cs": "12 F (6 at 2.96 and 6 at 3.28 Å)", "K": "3 F at 2.54 Å [KF₃, with angles of 76°]", "Mo": "6 F (2 at 2.02 and 4 at 2.09 Å) [MoF₆ octahedron, angles 87 to 93°]", "F1": "2 Mo at 2.09 Å (138° apart) and 1 Cs at 3.28 Å", "F2": "1 Mo at 2.02 Å, 1 K at 2.54 Å and 1 Cs at 2.96 Å"}, "shortest_distances_of_other_pairs_Å": {"Mo–Mo": 3.91, "Cs–Mo": 3.92}, "lowest_mixture_of_other_formulas": [{"formula": "KMoF4", "space_group": "Cmcm", "share_of_atoms": 0.5, "formation_energy_eV_per_atom": -2.921, "structure_is_from": "our own calculations"}, {"formula": "Cs2KMoF6", "space_group": "Fm-3m", "share_of_atoms": 0.278, "formation_energy_eV_per_atom": -3.035, "structure_is_from": "the Materials Project"}, {"formula": "MoF3", "space_group": "R-3c", "share_of_atoms": 0.222, "formation_energy_eV_per_atom": -2.795, "structure_is_from": "the Materials Project"}], "energy_above_that_mixture_meV_per_atom": 43}, "structure": {"cell": {"a": 7.812, "c": 19.211}, "sites": [["Cs", "3a", 0, 0, 0], ["K", "6c", 0, 0, 0.3622], ["Mo", "9d", 0.5, 0, 0.5], ["F", "18h", 0.1293, 0.8707, 0.1446], ["F", "18h", 0.1342, 0.8658, 0.7305]], "relaxed_in": "r²SCAN+U (U = 2.7 eV on Mo)", "before_relaxation": {"source": "a calculated one from the Alexandria database", "space_group": "R-3m", "cell": {"a": 8.007, "c": 19.613}, "sites": [["Cs", "3a", 0, 0, 0], ["K", "6c", 0, 0, 0.3574], ["Mo", "9d", 0.5, 0, 0.5], ["F", "18h", 0.1275, 0.8725, 0.1469], ["F", "18h", 0.1373, 0.8627, 0.7302]]}}, "notes_on_the_results": {"notes": ["DFT reaches this structure both by itself and after a learned potential has taken the relaxation's first steps. No distortion of lower symmetry was looked for, except any that an order of spins or orbitals brings, so the crystal may be unstable against one.", "Through its 6 F, Mo shares corners with 4 Mo (Mo–F–Mo 138°). That count leaves out Cs and K.", "The magnetic order is undecided, since the lowest states are too close to rank with confidence.", "The gap depends on the order: in r²SCAN+U and on the same k-points, another state, with opposed spins and no net moment, has a gap that is 0.28 eV wider.", "Occupations of the d shells' natural orbitals, out of 1 for each spin, with U = 2.7 eV on Mo: Mo, majority 0.99, 0.98 × 2, 0.24, 0.20 and minority 0.22, 0.18, 0.10 × 2, 0.07.", "The band gap is indirect, from the zone-boundary point k = (0, 0.5, 1) to Γ. Both edges of the gap belong to the majority spin. The least direct gap within one spin lies at Γ. Here k is in the reciprocal axes of the conventional cell."]}, "run_times": {"relaxation_and_ground_state": ["The learned potential PET-MAD, first guess at the structure, which DFT may not use (18 atoms): 12 s on 4 vCPUs (AMD EPYC).", "r²SCAN+U single point, 8 runs: from 11 s (18 atoms, 16 k-points, light settings) to 46 s (36 atoms, 8 k-points, spin-polarised, light settings) on 4 vCPUs (Intel Xeon), summing to 3.6 min.", "r²SCAN+U single point, 6 runs (spin-polarised): from 12 s (18 atoms, 128 k-points) to 55 s (36 atoms, 64 k-points) on 16 vCPUs, summing to 2.6 min.", "r²SCAN+U relaxation (18 atoms, 3×3×3 k-mesh, spin-polarised, 7 steps): 30 s on 16 vCPUs (Intel Xeon).", "r²SCAN+U relaxation (18 atoms, 16 k-points, spin-polarised, 6 steps): 41 s on 4 vCPUs (Intel Xeon).", "r²SCAN+U single point with band energies, 2 runs (18 atoms, 128 k-points, spin-polarised): 29 s (bands at 21 k-points) and 36 s (bands at 86 k-points) on 16 vCPUs (Intel Xeon).", "Together these used 85 vCPU-minutes."]}}